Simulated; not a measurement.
{"formula": "La3TiSb5", "space_group": "P6_3/mcm", "property": "core-level shift in X-ray photoemission", "of": {"line": "Ti 2p", "reference": "titanium, in space group 194"}, "method": {"name": "r²SCAN without spin–orbit coupling, with a core electron lifted to the Fermi level on one atom in a supercell of 36 atoms, and the valence electrons relaxed (ΔSCF). Our own script subtracts the reference crystal's result", "program": "VASP 6.6.1", "known_error": "In our tests on 43 lines of metals it missed the measured shifts by 0.3 eV on average, and Pd's and Pt's in intermetallics were about 0.6 too high."}, "notes": ["A positive shift is a higher binding energy than the reference's. The initial-state part is from the level's depth in the ground state, and the screening part is positive where the hole is screened less well than in the reference. Satellites, vibrations and surfaces are left out.", "The level's depth is from the crystal's own cell, and the screening part from two runs of the supercell with the same settings, with the hole and without. There the hole's atom is a species of its own, and the others may have softer PAW files.", "The reference was calculated at its measured structure."], "values": {"binding_energy_from_the_fermi_level_eV": 454.53, "binding_energy_shift_eV": 0.73, "initial_state_part_eV": 0.83, "screening_part_eV": -0.1, "counted_from": "the Fermi level", "reference_counted_from": "the Fermi level"}, "structure": {"cell": {"a": 9.566, "c": 6.278}, "sites": [["La", "6g", 0.3819, 0, 0.25], ["Ti", "2b", 0, 0, 0], ["Sb", "4d", "1/3", "2/3", 0], ["Sb", "6g", 0.7518, 0, 0.25]], "relaxed_in": "r²SCAN+rVV10", "starting_structure": "a calculated one from the Materials Project"}, "ground_state": {"method": "r²SCAN+rVV10", "program": "our DFT code", "energy_above_hull_meV_per_atom": 0, "magnetic_order": "none"}, "run_times": {"this_property": ["VASP, r²SCAN ground state with its core levels, 2 runs: 37 s (2 atoms, 6,776 k-points) and 47 min (18 atoms, 216 k-points) on 16 vCPUs.", "VASP, r²SCAN ΔSCF core-level binding energy from a ground state and a core-hole run, 2 runs (36 atoms): 8.3 min (4×4×4 k-mesh) and 24 min (48 k-points) on 16 vCPUs (AMD EPYC).", "Together these used 21 vCPU-hours.", "Its runs, timed or not, include those on its reference."]}}